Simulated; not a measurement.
{"formula": "MgGaAlTe3Se", "space_group": "P1", "property": "Seebeck coefficient against doping and temperature", "of": {"carriers": "electrons"}, "method": {"name": "Boltzmann equation at a constant relaxation time, on r²SCAN's bands with spin–orbit coupling and without rVV10", "program": "The DFT code and BoltzTraP2 26.3.1", "known_error": "In our only tests with gaps over 1 eV in r²SCAN, on three oxides and TiCoSb, whose gaps reach 2.2 eV, it fell short of all 14 measured coefficients, typically by a third."}, "notes": ["BoltzTraP2 interpolated the bands from 622 k-points that symmetry leaves distinct, and misses further points near the edges by about 1 meV.", "Each mass is that of one parabolic band with as many electrons and the same conductivity or Seebeck coefficient.", "The values without an axis are for grains of all orientations side by side. In so low a symmetry the axes are the conductivity's principal ones, which are found anew at each doping and temperature.", "While one sign of carrier conducts, the coefficient depends on how the relaxation time changes with energy, and not on its length. The second set of values has scattering in proportion to the density of states, which in doped crystals missed measurements by more, nearly always falling short, and sometimes had the wrong sign.", "Doping only moves the Fermi level in the static crystal's bands, which is crude at 10²¹ per cm³. Phonon drag and polarons are left out, and whether the crystal can be so doped or so heated isn't calculated.", "The remaining notes are on the crystal's structure and ground state.", "The gap in r²SCAN+rVV10 is typically 20 to 30% too narrow, by our tests.", "With spin–orbit coupling a gap in r²SCAN+rVV10 is usually too narrow, so it needn't be nearer the real one than the gap without."], "caution": "Some of these results are doubtful; see the notes after them.", "values": {"net_doping_per_cm3": [1e+18, 1e+19, 1e+20, 1e+21], "seebeck_coefficient_microvolt_per_K": {"300 K": [-378, -191, -75, -35], "600 K": [-490, -297, -143, -66], "900 K": [-571, -375, -202, -90]}, "seebeck_coefficient_with_scattering_by_density_of_states_microvolt_per_K": {"300 K": [-321, -139, -23, 16], "600 K": [-411, -218, -61, 18], "900 K": [-472, -276, -101, 8]}, "seebeck_coefficient_by_axis_microvolt_per_K": {"best conducting": {"300 K": [-377, -190, -73, -39], "600 K": [-486, -293, -138, -74], "900 K": [-562, -367, -198, -99]}, "second": {"300 K": [-378, -191, -74, -39], "600 K": [-490, -297, -144, -73], "900 K": [-573, -378, -205, -99]}, "third": {"300 K": [-379, -193, -79, -24], "600 K": [-496, -303, -148, -45], "900 K": [-578, -382, -205, -65]}}, "conductivity_over_relaxation_time_1e18_per_ohm_m_s": {"300 K": [0.066, 0.65, 5.6, 37], "600 K": [0.06, 0.59, 5.3, 34], "900 K": [0.052, 0.51, 4.7, 31]}, "conductivity_over_relaxation_time_by_axis_1e18_per_ohm_m_s": {"best conducting": {"300 K": [0.076, 0.74, 6.3, 42], "600 K": [0.067, 0.66, 5.8, 39], "900 K": [0.057, 0.56, 5.1, 36]}, "second": {"300 K": [0.066, 0.64, 5.5, 37], "600 K": [0.059, 0.58, 5.2, 35], "900 K": [0.051, 0.51, 4.7, 32]}, "third": {"300 K": [0.057, 0.56, 5.0, 31], "600 K": [0.053, 0.52, 4.8, 28], "900 K": [0.047, 0.47, 4.4, 25]}}, "undoped_seebeck_coefficient_microvolt_per_K": {"900 K": -447}, "undoped_seebeck_coefficient_with_scattering_by_density_of_states_microvolt_per_K": {"900 K": -891}, "undoped_seebeck_coefficient_by_axis_microvolt_per_K": {"best conducting": {"900 K": -230}, "second": {"900 K": -421}, "third": {"900 K": -814}}, "undoped_conductivity_over_relaxation_time_1e18_per_ohm_m_s": {"900 K": 0.0001}, "undoped_conductivity_over_relaxation_time_by_axis_1e18_per_ohm_m_s": {"best conducting": {"900 K": 0.00012}, "second": {"900 K": 0.00011}, "third": {"900 K": 8e-05}}, "undoped_carriers_of_each_sign_per_cm3": {"900 K": 1400000000000000.0}, "fermi_level_above_the_conduction_band_bottom_eV": {"300 K": [-0.05, 0.02, 0.16, 0.44], "600 K": [-0.16, -0.03, 0.14, 0.42], "900 K": [-0.3, -0.12, 0.09, 0.39]}, "conductivity_mass_in_electron_masses": {"300 K": [0.43, 0.44, 0.5, 0.77], "600 K": [0.47, 0.48, 0.53, 0.83], "900 K": [0.54, 0.55, 0.6, 0.91]}, "seebeck_mass_in_electron_masses": {"300 K": [0.41, 0.41, 0.56, 1.2], "600 K": [0.49, 0.5, 0.61, 1.1], "900 K": [0.61, 0.62, 0.7, 1.1]}, "highest_power_factor_over_relaxation_time_1e10_W_per_m_K2_s": {"300 K": 4.5, "600 K": 15, "900 K": 26}, "doping_at_that_power_factor_per_cm3": {"300 K": 1e+21, "600 K": 8e+20, "900 K": 6e+20}, "seebeck_coefficient_at_that_power_factor_microvolt_per_K": {"300 K": -35, "600 K": -71, "900 K": -111}, "with_a_coefficient_of_at_least_100_microvolt_per_K": {"highest_power_factor_over_relaxation_time_1e10_W_per_m_K2_s": {"300 K": 2.8, "600 K": 13}, "doping_at_that_power_factor_per_cm3": {"300 K": 4e+19, "600 K": 3e+20}, "seebeck_coefficient_at_that_power_factor_microvolt_per_K": {"300 K": -102, "600 K": -101}}, "gap_of_these_bands_eV": 1.75}, "structure": {"cell": {"a": 6.045, "b": 6.12, "c": 7.111, "alpha": 115.19, "beta": 113.92, "gamma": 90.94}, "sites": [["Mg", "1a", 0, 0, 0], ["Ga", "1a", 0.4735, 0.4727, 0.9912], ["Al", "1a", 0.2389, 0.712, 0.4775], ["Te", "1a", 0.0914, 0.5681, 0.7147], ["Te", "1a", 0.5966, 0.1132, 0.7126], ["Te", "1a", 0.8517, 0.858, 0.2654], ["Se", "1a", 0.377, 0.3757, 0.2534]], "relaxed_in": "r²SCAN+rVV10", "starting_structure": "a calculated one from the Open Quantum Materials Database"}, "ground_state": {"method": "r²SCAN+rVV10", "program": "dft", "energy_above_hull_meV_per_atom": 27, "magnetic_order": "none"}, "notes_on_the_results": {"notes": ["The bands have a gap of 1.75 eV, against a gap of 1.95 eV without spin–orbit coupling.", "Within 0.3 eV of their bottom, the conduction bands have minima at the zone-boundary point k = (0, 0, 0.5) (one valley), at the zone-boundary point k = (0.5, 0.5, −0.5) (one valley, 0.14 eV higher) and at Γ (one valley, 0.28 eV higher). Here k is in the reciprocal axes of the conventional cell. Valleys with a barrier of under 15 meV between them count as one.", "The undoped values hang on the gap, and the coefficient above all on the assumption that electrons and holes have the same relaxation time. At 900 K they hold only for a perfect crystal, since a real one's defects can outnumber so few carriers. At 900 K the coefficient can be tens of μV/K off, since the sums count no state over 18 kT from the Fermi level. At 300 and 600 K the gap is too wide for the sums to give them.", "The highest power factor is sought among the dopings of 10¹⁷ to 10²¹ per cm³ that give the coefficient the carriers' own sign, and leave the Fermi level within 0.5 eV of the gap. At 300 K it is still rising at one of those limits. At 300 and 600 K its coefficient is under 100 μV/K in size, so the carriers' own conduction of heat would leave a poor thermoelectric."]}, "run_times": {"this_property": ["r²SCAN single point, 2 runs (7 atoms): 14 s (48 k-points) and 49 s (180 k-points) on 4 vCPUs (AMD EPYC).", "r²SCAN single point with band energies (7 atoms, 48 k-points, bands at 197 k-points): 13 s on 16 vCPUs (AMD EPYC).", "r²SCAN single point with band energies, 2 runs (7 atoms, 48 k-points): 16 s (bands at 15 k-points) and 30 s (bands at 82 k-points) on 4 vCPUs (AMD EPYC).", "r²SCAN+SOC single point with band energies, 3 runs (7 atoms, 48 k-points): from 31 s (bands at 92 k-points) to 89 s (bands at 298 k-points) on 16 vCPUs (Intel Xeon), summing to 3.1 min.", "BoltzTraP2, band interpolation and Boltzmann transport (7 atoms, 16 bands, 622 irreducible k-points): 11 s on 4 vCPUs (Intel Xeon).", "BoltzTraP2, band interpolation and search for valleys (7 atoms, 16 bands, 622 irreducible k-points): 7 s on 4 vCPUs (Intel Xeon).", "Together these used 61 vCPU-minutes."]}}